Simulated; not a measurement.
{"material": "amorphous SiO₂/largely crystalline HfO₂ with an oxide layer of 75% Sr and 25% B", "family": "dipole layers between amorphous silica and largely crystalline hafnia", "design": {"dopant": "B", "codopant": "Sr", "share": 75}, "added_cations_1e14_per_cm2": {"B": 1.81, "Sr": 5.44}, "method": "Learned potentials made this structure. NEP89 quenched the two films, and PET-MAD relaxed them, and then, with every mass set to 25 u, melted the middle of the stack at 5000 K, held it at 3200 K for 4.5 ps, cooled it to 1400 K in 9 ps and then to 100 K, and relaxed it. r²SCAN at 500 eV (PAW, Γ point, dipole correction) then relaxed it for up to 12 steps, towards 0.12 eV/Å. Atoms tagged 0 stayed where the potentials put them, and those tagged 2 moved as one body. The undoped stacks' and crystalline oxides' values were calculated beforehand in the DFT code, with the same PAW files. A threshold shift is the vacuum step of a blank, which is the same stack with a layer of HfO₂, less this stack's.", "check_against_measurements": "This method missed its check: for six elements, differences between mean shifts were 0.32 V off, where 0.25 was allowed and predicting no change gives 0.44. That supports a large change's direction, and not its size. The other quantities are unchecked. No measured shift was compared for B. Measured with Sr alone, in other stacks: the most negative of five caps of unknown dose (Kirsch et al., Applied Physics Letters, 2008), whose shifts were 0.25 to 0.6 V in size (Sivasubramani et al., VLSI Symposium 2007).", "limits": "There is no silicon channel, gate metal or fixed charge, and the layer was put at the interface by hand. The potentials have no explicit long-range electrostatics. PET-MAD's energies favour large dipoles more than r²SCAN's do, so it probably exaggerates differences between layers. The slab's free faces can set its gap. The melt's height is fixed by an assumed volume for each oxide, which the added thickness mostly repeats.", "note": "This is one small glass. Its step scatters from glass to glass by 0.6 to 1.2 V, depending on the layer, so only the mean of many is a prediction. A state's shares are as the DFT code divides it among the atoms, and another division would give other shares.", "zero_of_the_shifts": "The blank only adds HfO₂ to HfO₂, which should shift nothing, yet its vacuum step lies 0.26 ± 0.05 V from that of the stack with no layer, for an unknown cause. So the zero of these shifts is unsure by about that much, and those from the blank were mostly more negative than the measured ones.", "threshold_shift_of_all_cells_V": {"mean": -0.932, "standard_error": 0.089, "cells": 127, "mean_from_the_stack_with_no_layer": -0.661}, "r2SCAN": {"vacuum_step_hafnia_less_silica_eV": -0.742, "slab_gap_eV": 4.215, "highest_filled_state_shares": {"O": 0.92, "Si": 0.0, "Hf": 0.0, "Sr": 0.05, "B": 0.02}, "lowest_empty_state_shares": {"O": 0.5, "Si": 0.02, "Hf": 0.3, "Sr": 0.18, "B": 0.0}, "threshold_shift_V": -1.112, "largest_force_left_eV_per_angstrom": 0.083, "dopants": {"B": {"effective_coordination_number": 2.93, "oxygen_bond_angstrom": 1.38, "share_of_its_oxygens_on_Si": 0.0, "share_of_its_oxygens_on_Hf": 0.4}, "Sr": {"effective_coordination_number": 5.11, "oxygen_bond_angstrom": 2.497, "share_of_its_oxygens_on_Si": 0.46, "share_of_its_oxygens_on_Hf": 0.54}}, "Si_O_Si_bridges": 44, "oxygens_on_one_Si": 8, "O_O_bonds": 0}, "structure_from_the_learned_potentials": {"cell_angstrom": [10.5, 10.5, 29.0], "elements": "O O O O O O O O O O Si O O Si O Si O Si Si Si O O Si O Si Si O O O O O O O O O Si Si Si Si O O O O Si Si Si Si O O O O O O Si O Si Si Si O Si Si O O O Si O O O O O O O Hf O O Hf O O O Hf Hf O Hf O Hf Hf Hf Hf O Hf O O Hf O O O Hf Hf Hf O O O O O O O O O O O O Hf Hf O Hf Hf O O O Hf O O Hf O O O O O Hf O O O O O O Hf O O Hf O O O O Hf O O Sr B Sr O O Sr O Sr O O Sr Sr O O B", "tags": "00000010100110011001011100111000000101111111001101010010101110101011111111121122221111221121212211222221111222121122121111112121212212212211222211111111111111111", "positions_angstrom": [[5.554, 1.892, 6.272], [6.562, 4.452, 5.764], [10.26, 9.547, 7.71], [0.335, 1.472, 8.828], [4.855, 10.169, 7.637], [3.696, 0.195, 5.296], [6.226, 5.27, 15.215], [0.95, 10.071, 5.383], [3.056, 9.228, 18.034], [6.982, 8.707, 7.738], [5.445, 3.518, 6.567], [3.535, 7.665, 13.797], [4.583, 0.938, 11.56], [2.313, 3.588, 6.2], [0.058, 5.784, 7.975], [4.703, 6.528, 9.778], [7.191, 4.306, 12.88], [0.138, 5.9, 6.361], [1.889, 1.726, 8.432], [4.709, 7.677, 12.677], [4.656, 7.613, 8.542], [1.606, 6.88, 9.919], [3.238, 8.454, 15.269], [7.97, 3.881, 9.758], [2.177, 0.62, 5.756], [10.296, 10.442, 9.038], [4.551, 4.446, 13.492], [9.93, 0.372, 11.959], [5.75, 9.536, 10.02], [8.821, 9.131, 5.679], [3.919, 3.954, 6.109], [5.776, 3.847, 8.156], [0.394, 7.495, 6.011], [2.238, 0.575, 7.365], [6.264, 9.827, 5.496], [5.687, 10.275, 11.457], [7.304, 8.705, 6.124], [3.052, 1.459, 11.427], [0.244, 6.052, 9.532], [8.51, 8.668, 11.795], [8.807, 10.409, 9.699], [6.13, 5.823, 9.92], [4.283, 7.318, 11.16], [2.27, 5.491, 10.511], [7.601, 5.665, 6.207], [6.919, 4.729, 8.96], [8.565, 10.232, 11.294], [5.419, 9.167, 12.638], [7.612, 5.646, 7.829], [3.612, 5.313, 9.639], [9.173, 5.46, 5.76], [0.57, 8.468, 12.231], [2.057, 3.175, 7.748], [10.387, 9.056, 6.167], [0.846, 9.745, 10.045], [5.102, 0.3, 6.153], [2.975, 4.217, 13.144], [5.566, 8.991, 8.502], [0.858, 4.634, 10.203], [0.796, 9.964, 11.647], [6.063, 5.084, 13.594], [7.103, 7.134, 5.67], [2.831, 2.792, 12.321], [1.957, 2.213, 5.334], [9.724, 7.536, 11.971], [1.336, 4.87, 5.85], [2.092, 0.298, 12.089], [2.154, 4.472, 14.477], [2.523, 5.366, 12.076], [9.624, 6.658, 10.551], [2.726, 1.681, 9.845], [7.17, 0.408, 11.733], [4.732, 2.798, 18.509], [1.288, 9.507, 19.771], [1.421, 1.592, 20.068], [1.326, 7.107, 22.171], [5.933, 4.274, 17.737], [8.389, 6.904, 19.957], [8.326, 5.742, 23.647], [10.076, 4.442, 23.276], [4.829, 1.858, 22.174], [4.829, 5.739, 23.644], [9.993, 5.496, 19.535], [8.323, 1.517, 20.054], [1.389, 2.663, 18.261], [8.263, 8.075, 18.178], [6.574, 9.691, 23.273], [6.579, 4.446, 23.274], [6.5, 6.714, 18.056], [6.662, 0.318, 19.498], [6.575, 8.219, 21.882], [10.115, 9.003, 17.876], [1.326, 1.857, 22.176], [1.36, 6.806, 20.042], [1.325, 8.547, 23.696], [8.324, 0.489, 23.651], [4.823, 8.109, 18.305], [10.034, 0.16, 19.561], [10.074, 9.693, 23.274], [3.077, 2.968, 21.89], [10.077, 2.969, 21.888], [8.323, 8.548, 23.694], [4.83, 3.299, 23.701], [3.155, 6.666, 18.108], [4.596, 8.051, 16.141], [4.751, 4.266, 19.971], [3.086, 3.982, 17.954], [4.823, 0.489, 23.646], [10.076, 8.218, 21.884], [3.076, 8.22, 21.884], [3.101, 1.467, 17.995], [8.326, 7.107, 22.169], [2.975, 5.355, 19.595], [8.298, 4.675, 18.747], [4.825, 7.107, 22.17], [3.078, 4.442, 23.276], [1.107, 4.244, 19.539], [1.327, 5.738, 23.645], [4.897, 9.594, 19.708], [6.428, 5.402, 19.586], [6.6, 9.248, 17.788], [8.859, 3.999, 15.797], [1.391, 7.985, 18.305], [8.304, 9.557, 19.613], [8.327, 3.3, 23.701], [9.515, 1.705, 15.338], [10.074, 5.69, 21.689], [6.108, 1.459, 17.911], [8.326, 1.856, 22.176], [4.781, 1.583, 20.109], [1.326, 3.296, 23.704], [3.069, 0.441, 21.69], [0.032, 6.396, 17.889], [3.076, 5.692, 21.69], [10.072, 0.44, 21.691], [3.048, 0.115, 19.596], [4.826, 8.547, 23.697], [6.574, 0.441, 21.69], [7.533, 5.154, 16.724], [4.856, 6.828, 20.013], [1.323, 0.488, 23.648], [6.578, 5.691, 21.687], [6.579, 2.969, 21.887], [3.075, 9.694, 23.274], [7.37, 0.473, 14.932], [5.92, 6.694, 13.134], [3.875, 5.413, 16.045], [9.743, 2.942, 15.917], [0.224, 5.929, 15.345], [0.445, 3.248, 16.518], [0.048, 1.178, 17.967], [0.88, 10.498, 15.952], [1.866, 7.82, 15.944], [9.058, 3.89, 11.696], [8.386, 6.966, 16.345], [3.149, 10.033, 15.081], [5.348, 0.208, 15.995], [7.71, 8.311, 14.356], [9.465, 6.628, 13.241], [9.46, 9.919, 14.763], [8.706, 0.534, 14.993]]}, "structure_after_r2SCAN": {"cell_angstrom": [10.5, 10.5, 29.0], "elements": "O O O O O O O O O O Si O O Si O Si O Si Si Si O O Si O Si Si O O O O O O O O O Si Si Si Si O O O O Si Si Si Si O O O O O O Si O Si Si Si O Si Si O O O Si O O O O O O O Hf O O Hf O O O Hf Hf O Hf O Hf Hf Hf Hf O Hf O O Hf O O O Hf Hf Hf O O O O O O O O O O O O Hf Hf O Hf Hf O O O Hf O O Hf O O O O O Hf O O O O O O Hf O O Hf O O O O Hf O O Sr B Sr O O Sr O Sr O O Sr Sr O O B", "tags": "00000010100110011001011100111000000101111111001101010010101110101011111111121122221111221121212211222221111222121122121111112121212212212211222211111111111111111", "positions_angstrom": [[5.554, 1.892, 6.272], [6.562, 4.452, 5.764], [10.26, 9.547, 7.71], [0.335, 1.472, 8.828], [4.855, 10.169, 7.637], [3.696, 0.195, 5.296], [6.371, 5.051, 15.117], [0.95, 10.071, 5.383], [3.26, 8.794, 17.988], [6.982, 8.707, 7.738], [5.445, 3.518, 6.567], [3.61, 7.413, 13.746], [4.623, 0.822, 11.53], [2.313, 3.588, 6.2], [0.058, 5.784, 7.975], [4.71, 6.498, 9.74], [7.206, 4.079, 12.771], [0.138, 5.9, 6.361], [1.889, 1.726, 8.432], [4.776, 7.521, 12.634], [4.656, 7.613, 8.542], [1.653, 6.83, 9.925], [3.375, 8.115, 15.254], [7.989, 3.882, 9.728], [2.177, 0.62, 5.756], [10.296, 10.442, 9.038], [4.602, 4.272, 13.457], [9.98, 0.246, 11.997], [5.802, 9.471, 10.023], [8.821, 9.131, 5.679], [3.919, 3.954, 6.109], [5.776, 3.847, 8.156], [0.394, 7.495, 6.011], [2.238, 0.575, 7.365], [6.264, 9.827, 5.496], [5.735, 10.165, 11.479], [7.304, 8.705, 6.124], [3.093, 1.331, 11.39], [0.29, 6.018, 9.52], [8.548, 8.561, 11.796], [8.828, 10.381, 9.74], [6.142, 5.821, 9.917], [4.272, 7.242, 11.13], [2.32, 5.421, 10.47], [7.601, 5.665, 6.207], [6.919, 4.729, 8.96], [8.603, 10.138, 11.333], [5.46, 9.023, 12.628], [7.612, 5.646, 7.829], [3.638, 5.271, 9.558], [9.173, 5.46, 5.76], [0.625, 8.346, 12.18], [2.057, 3.175, 7.748], [10.387, 9.056, 6.167], [0.857, 9.713, 10.014], [5.102, 0.3, 6.153], [3.029, 4.066, 13.088], [5.566, 8.991, 8.502], [0.901, 4.586, 10.154], [0.834, 9.855, 11.623], [6.122, 4.898, 13.506], [7.103, 7.134, 5.67], [2.858, 2.647, 12.29], [1.957, 2.213, 5.334], [9.766, 7.439, 11.946], [1.336, 4.87, 5.85], [2.153, 0.159, 12.054], [2.21, 4.274, 14.425], [2.596, 5.22, 12.023], [9.649, 6.602, 10.508], [2.746, 1.616, 9.824], [7.207, 0.3, 11.774], [4.923, 2.364, 18.435], [1.487, 9.052, 19.713], [1.634, 1.136, 19.977], [1.53, 6.621, 22.091], [6.085, 3.863, 17.607], [8.581, 6.437, 19.884], [8.53, 5.256, 23.567], [10.28, 3.956, 23.196], [5.032, 1.372, 22.094], [5.032, 5.253, 23.563], [10.181, 5.046, 19.446], [8.527, 1.048, 19.968], [1.58, 2.215, 18.181], [8.449, 7.639, 18.132], [6.778, 9.205, 23.193], [6.783, 3.96, 23.194], [6.695, 6.286, 17.974], [6.862, -0.126, 19.422], [6.778, 7.732, 21.801], [10.294, 8.574, 17.834], [1.529, 1.37, 22.095], [1.554, 6.336, 19.962], [1.529, 8.061, 23.616], [8.528, 0.003, 23.571], [5.024, 7.68, 18.243], [10.223, -0.31, 19.486], [10.278, 9.207, 23.194], [3.281, 2.482, 21.81], [10.28, 2.482, 21.808], [8.527, 8.062, 23.613], [5.033, 2.812, 23.62], [3.353, 6.235, 18.047], [4.752, 7.672, 16.067], [4.96, 3.809, 19.894], [3.271, 3.552, 17.882], [5.026, 0.003, 23.566], [10.28, 7.732, 21.804], [3.28, 7.733, 21.804], [3.308, 1.033, 17.908], [8.529, 6.62, 22.089], [3.158, 4.905, 19.518], [8.483, 4.253, 18.616], [5.029, 6.621, 22.089], [3.281, 3.956, 23.196], [1.279, 3.787, 19.446], [1.531, 5.252, 23.564], [5.105, 9.141, 19.64], [6.615, 4.956, 19.503], [6.797, 8.825, 17.705], [9.036, 3.619, 15.692], [1.585, 7.56, 18.248], [8.483, 9.086, 19.57], [8.531, 2.813, 23.621], [9.629, 1.302, 15.292], [10.277, 5.204, 21.608], [6.322, 1.049, 17.852], [8.53, 1.37, 22.096], [4.974, 1.125, 20.023], [1.529, 2.81, 23.624], [3.272, -0.046, 21.61], [0.223, 5.976, 17.818], [3.28, 5.205, 21.61], [10.276, -0.046, 21.611], [3.248, -0.321, 19.522], [5.029, 8.061, 23.617], [6.777, -0.045, 21.61], [7.677, 4.756, 16.62], [5.058, 6.366, 19.928], [1.527, 0.002, 23.568], [6.782, 5.204, 21.606], [6.783, 2.483, 21.807], [3.278, 9.208, 23.194], [7.485, 0.089, 14.866], [5.988, 6.504, 13.028], [4.016, 5.025, 16.006], [9.899, 2.541, 15.845], [0.322, 5.663, 15.287], [0.604, 2.81, 16.455], [0.233, 0.733, 17.904], [0.997, 10.103, 15.882], [2.016, 7.466, 15.933], [9.137, 3.942, 11.645], [8.575, 6.555, 16.28], [3.278, 9.695, 15.093], [5.474, -0.153, 15.973], [7.758, 7.96, 14.399], [9.528, 6.441, 13.154], [9.567, 9.514, 14.718], [8.822, 0.139, 14.94]]}, "run_times": ["melt and quench of 2 cells with the learned potential PET-MAD, 64 runs (161 atoms): 2,542 to 6,473 s each on 4 vCPUs (AMD EPYC, Intel Xeon).", "r²SCAN relaxation, 127 runs (161 atoms): 115 to 875 s each on 16 vCPUs (AMD EPYC, Intel Xeon).", "HSE06 single point, 4 runs (161 atoms): 391 to 465 s each on 16 vCPUs (AMD EPYC)."]}